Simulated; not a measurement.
{"formula": "CsCrP2SeS6", "space_group": "C2", "property": "magnetic ordering temperature, exchange couplings and magnons", "method": {"name": "r²SCAN+rVV10 fit to collinear orders' energies, with a classical Monte Carlo", "program": "The DFT code and UppASD 6.0.2", "known_error": "On insulators in our tests, it came within a quarter of the measured ordering temperature for 8 of 17, and was mostly too high."}, "notes": ["The couplings are from the energies of collinear orders, with the relaxed crystal held. 10 runs were made, in cells of up to 22 atoms. The k-meshes have 18 to 24 points.", "The magnons are from linear spin-wave theory without anisotropy.", "The Curie–Weiss temperature is much rougher than an ordering temperature, and can have the wrong sign where couplings compete.", "A coupling's neighbours are the number of such pairs that an atom of its first site has, on average.", "With the same couplings, quantum spins S would have mean-field and Curie–Weiss temperatures (S + 1)/S times as large as these classical ones.", "For Cr, Mn, Fe and Ni, r²SCAN's couplings are about 1.2 to 2.2 times too strong (judging by Alaei et al., arXiv:2504.15764). Classical spins order too low, which partly hides that in the temperature.", "The remaining notes are on the crystal's structure and ground state.", "Without a U, the gap in r²SCAN+rVV10 of a compound with moments on an open d shell can be several times too narrow.", "r²SCAN+rVV10 can choose the wrong magnetic order, or give one to a crystal that really has none."], "caution": "Some of these results are doubtful; see the notes after them.", "values": {"neel_temperature_K": 12, "mean_field_temperature_K": 26, "curie_weiss_temperature_K": -32, "model_keeps_the_order": true, "magnon_bandwidth_meV": 5.1, "fastest_magnon_speed_km_per_s": 3.6, "slowest_magnon_speed_km_per_s": 0.53, "mean_spins_with_what_they_induce_μB": {"Cr": 3.0}, "chief_couplings": [{"pair": "Cr–Cr", "distance_Å": 6.46, "neighbours": 4, "spins": "opposed", "J_meV": -1.87}, {"pair": "Cr–Cr", "distance_Å": 6.85, "neighbours": 2, "spins": "parallel", "J_meV": 0.04}, {"pair": "Cr–Cr", "distance_Å": 8.75, "neighbours": 2, "spins": "parallel", "J_meV": -0.48}]}, "structure": {"cell": {"a": 8.749, "b": 9.496, "c": 6.854, "beta": 96.82}, "sites": [["Cs", "2a", 0, 0, 0], ["Cr", "2b", 0, 0.6044, 0.5], ["P", "4c", 0.205, 0.2548, 0.577], ["Se", "2b", 0, 0.1069, 0.5], ["S", "4c", 0.1404, 0.4298, 0.7119], ["S", "4c", 0.1556, 0.6335, 0.2333], ["S", "4c", 0.1788, 0.7768, 0.6593]], "relaxed_in": "r²SCAN+rVV10", "starting_structure": "a calculated one from the Open Quantum Materials Database"}, "ground_state": {"method": "r²SCAN+rVV10", "program": "dft", "energy_above_hull_meV_per_atom": 1, "magnetic_order": "antiferromagnetic"}, "notes_on_the_results": {"notes": ["They are fitted to E = −Σ J e·e over pairs of unit vectors, so a positive J favours parallel spins. There are 4 couplings, out to 9.0 Å, which take in those of longer bonds. Of the couplings, 1 is too small to tell from none, and taken as none. The fit misses the energies by 0.03 meV per spin, where those energies span 7.5 meV per spin.", "All of one atom's couplings add up to: Cr +6.61 meV. In such a sum each counts as positive where it favours this order. In the model, parallel spins lie 7.5 meV per spin above this order, with the structure held.", "In the model this order is stable against every small turn, so no spiral, canting or other order lies lower.", "In one direction its order has next to no stiffness, since its layers or chains are hardly coupled or since couplings cancel, and a lone layer or chain of such spins never quite orders. So the Monte Carlo's figure is only an estimate: the temperature at which the order spreads across the finite sample that was simulated, or across one of its layers. Whether and where the real crystal orders would depend on its anisotropy and on quantum fluctuations, which are left out."]}, "run_times": {"this_property": ["r²SCAN+rVV10 single point, 10 runs (22 atoms, spin-polarised): from 8 s to 21 s (both of those: 18 k-points) on 16 vCPUs, summing to 2.1 min.", "UppASD, classical Heisenberg Monte Carlo temperature scan with the model's ground state and spin waves (2 spins and 8 couplings per cell, supercells of some thousands of spins): 28 s on 16 vCPUs (AMD EPYC).", "Together these used 42 vCPU-minutes."]}}